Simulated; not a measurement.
{"formula": "VW2Cr", "space_group": "Fm-3m", "property": "relaxed structure and formation energy", "method": {"name": "r²SCAN", "program": "dft", "known_error": "On alloys and other crystals with few anions or none in our tests, it missed measured formation enthalpies by 0.05 eV per atom and volumes by 1.5% on average. Its competing phases and elements may have used any of our builds. Put on one zero, their energies agreed within 0.13 meV per atom in nine of ten, but about one magnetic run in fifty ended in another state."}, "notes": ["A learned potential took the relaxation's first steps, and DFT finished it. No distortion of lower symmetry was looked for, except any that an order of spins or orbitals brings, so the crystal may be unstable against one.", "The values with spin–orbit coupling rest on a further run, with no atom moved. All the others leave it out.", "The hull is built from a list of measured and predicted phases of these elements, in the same method. Most of those were relaxed by a learned potential and then loosely by DFT, which in a few left the potential's cell as it was.", "In our tests the cohesive energies of 22 transition metals missed by 0.4 eV per atom on average, and a compound carries its elements' errors in proportion.", "The states at the Fermi level are averaged over about 0.1 eV.", "The formation energy is relative to bcc V, bcc W and antiferromagnetic bcc Cr.", "Our list of phases has no other structure of this formula, so none was compared.", "r²SCAN puts the magnetic metals Cr, Fe and Co too low in energy beside many of their compounds, so one that has been made can seem unstable, most of all where that element is among its competing phases. In our tests, the formation energies of CoSb, Co₂P, Zr₂Co, HfCo₂, FeGe, FeSi and Cr₃Si lay about 0.1 to 0.2 eV per atom above measured ones, but those of Pt's alloys with Cr or Fe (CrPt₃, FePt, FePt₃ and Fe₃Pt) lay about as far below."], "values": {"formation_energy_eV_per_atom": 0.019, "energy_above_hull_meV_per_atom": 92, "cohesive_energy_eV_per_atom": 6.0, "band_gap_eV": 0.0, "states_at_fermi_level_per_eV_per_atom": 0.48, "unenhanced_sommerfeld_coefficient_mJ_per_K2_per_mol_of_atoms": 1.13, "density_g_per_cm3": 13.95, "volume_Å3_per_atom": 14.01, "magnetic_order": "none", "formation_energy_with_spin_orbit_eV_per_atom": 0.027, "band_gap_with_spin_orbit_eV": 0.0, "states_at_fermi_level_with_spin_orbit_per_eV_per_atom": 0.45, "dimensions_of_bonding": 3, "is_polar": false, "nearest_neighbours_Å": {"V–W": 2.63, "W–Cr": 2.63}, "neighbours": {"V": "8 W at 2.63 Å and 6 Cr at 3.04 Å", "W": "4 V at 2.63 Å, 4 Cr at 2.63 Å and 6 W at 3.04 Å", "Cr": "8 W at 2.63 Å and 6 V at 3.04 Å"}, "lowest_mixture_of_other_formulas": [{"formula": "VW2", "space_group": "I4/mmm", "share_of_atoms": 0.75, "formation_energy_eV_per_atom": -0.096, "structure_is_from": "OQMD"}, {"formula": "Cr", "share_of_atoms": 0.25}], "energy_above_that_mixture_meV_per_atom": 92}, "structure": {"cell": {"a": 6.074}, "sites": [["V", "4a", 0, 0, 0], ["W", "8c", 0.25, 0.25, 0.25], ["Cr", "4b", 0.5, 0.5, 0.5]], "relaxed_in": "r²SCAN", "before_relaxation": {"source": "a calculated one from the Alexandria database", "space_group": "Fm-3m", "cell": {"a": 6.108}, "sites": [["V", "4a", 0, 0, 0], ["W", "8c", 0.25, 0.25, 0.25], ["Cr", "4b", 0.5, 0.5, 0.5]]}}, "notes_on_the_results": {"notes": ["No lower state came from starting with parallel or opposed spins."]}, "run_times": {"relaxation_and_ground_state": ["The learned potential PET-OMat, first guess at the structure, which DFT may not use (4 atoms): 11 s on 4 vCPUs (AMD EPYC).", "r²SCAN single point, 11 runs: from 6 s (4 atoms, 8×8×8 k-mesh, spin-polarised, light settings) to 59 s (8 atoms, 256 k-points, spin-polarised, light settings) on 4 vCPUs (Intel Xeon), summing to 4.7 min.", "r²SCAN relaxation, 2 runs (4 atoms, 4 steps): 10 s (9×9×9 k-mesh) and 53 s (16×16×16 k-mesh) on 4 vCPUs (Intel Xeon).", "r²SCAN single point with band energies (4 atoms, 9×9×9 k-mesh, bands at 132 k-points): 30 s on 4 vCPUs (Intel Xeon).", "r²SCAN single point with density of states (4 atoms, 14×14×14 k-mesh): 9 s on 4 vCPUs (Intel Xeon).", "r²SCAN+SOC single point with density of states (4 atoms, 14×14×14 k-mesh): 12 s on 16 vCPUs (Intel Xeon).", "Together these used 29 vCPU-minutes."]}}